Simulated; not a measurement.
{"formula": "SnGe2As3", "space_group": "C2/m", "property": "electric field gradients and quadrupole couplings", "method": {"name": "r²SCAN+rVV10", "program": "dft", "known_error": "In our tests on 74 crystals, 83 quadrupole couplings of various elements lay typically 10% from the measured ones, and within 25% four times in five, though small ones can be far off."}, "notes": ["The gradients are for atoms at rest. Vzz is the tensor's principal value of largest size. A coupling is the size of eQVzz/h, for the isotope's tabulated quadrupole moment Q (Stone, IAEA, INDC(NDS)-0833, 2021). A site's number counts its element's sites in the structure's order.", "Spin–orbit coupling is left out, which can move the gradients at and beside Sn. In our tests it moved some heavy elements' by next to nothing, and Bi's in Bi₂Se₃ by over half."], "caution": "Some of these results are doubtful; see the notes after them.", "values": {"sites": {"Sn": {"Vzz_1e21_V_per_m2": -5.31, "asymmetry": 0.82}, "Ge1": {"Vzz_1e21_V_per_m2": -3.01, "asymmetry": 0.05, "isotope": "73Ge", "quadrupole_coupling_size_MHz": 14.3, "highest_NQR_line_MHz": 2.38}, "Ge2": {"Vzz_1e21_V_per_m2": -3.97, "asymmetry": 0.01, "isotope": "73Ge", "quadrupole_coupling_size_MHz": 18.8, "highest_NQR_line_MHz": 3.14}, "As1": {"Vzz_1e21_V_per_m2": -6.51, "asymmetry": 0.83, "Vzz_axis": "at 63° to its shortest bond (to Ge)", "isotope": "75As", "quadrupole_coupling_size_MHz": 49.0, "highest_NQR_line_MHz": 27.2}, "As2": {"Vzz_1e21_V_per_m2": 6.6, "asymmetry": 0.4, "Vzz_axis": "at 24° to its shortest bond (to Ge)", "isotope": "75As", "quadrupole_coupling_size_MHz": 49.6, "highest_NQR_line_MHz": 25.5}, "As3": {"Vzz_1e21_V_per_m2": -9.03, "asymmetry": 0.02, "Vzz_axis": "at 57° to its shortest bond (to Ge)", "isotope": "75As", "quadrupole_coupling_size_MHz": 67.9, "highest_NQR_line_MHz": 34.0}}}, "structure": {"cell": {"a": 16.447, "b": 3.865, "c": 9.736, "beta": 103.03}, "sites": [["Sn", "4i", 0.2476, 0, 0.2867], ["Ge", "4i", 0.1251, 0, 0.4213], ["Ge", "4i", 0.4326, 0, 0.9137], ["As", "4i", 0.15, 0, 0.0319], ["As", "4i", 0.1432, 0, 0.6786], ["As", "4i", 0.4645, 0, 0.6754]], "relaxed_in": "r²SCAN+rVV10", "starting_structure": "a calculated one, made by putting other elements into a structure from the Materials Project or the Crystallography Open Database and relaxing it with the learned potential PET-OMat"}, "ground_state": {"method": "r²SCAN+rVV10", "program": "dft", "energy_above_hull_meV_per_atom": 30, "magnetic_order": "none"}, "notes_on_the_results": {"notes": ["By Löwdin's projections, As1's p orbital along the axis of Vzz holds 1.26 electrons, and the two across it 1.08 each on average; As2's p orbital along the axis of Vzz holds 1.05 electrons, and the two across it 1.18 each on average; As3's p orbital along the axis of Vzz holds 1.27 electrons, and the two across it 1.06 each on average. These counts move charge from anions to cations, so they compare only between sites with like neighbours, and to about 0.03 electron. In our tests such counts followed large changes of a gradient, but not always those of about 10%.", "Where the asymmetry is near 1, Vzz's sign and axis say little.", "The remaining notes are on the crystal's structure and ground state.", "In r²SCAN+rVV10, a gap as narrow as this crystal's is often half the real one, or less."]}, "run_times": {"this_property": ["r²SCAN+rVV10 single point with electric field gradients (12 atoms, 144 k-points): 13 s on 16 vCPUs (AMD EPYC).", "r²SCAN+rVV10 single point (12 atoms, 144 k-points): 13 s on 16 vCPUs (AMD EPYC).", "Together these used 6.9 vCPU-minutes."]}}